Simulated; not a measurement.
{"formula": "BaHg4F12", "space_group": "Im-3m", "property": "Bader charges", "method": {"name": "r²SCAN, with Bader's analysis of the density", "program": "our DFT code", "known_error": "In our tests on over 100 crystals, our DFT code's and VASP's mean charges of an element differed by 0.01 e in the median, and by about 0.3 e at most, in perchlorates, where our DFT code's match a calculation with all the electrons."}, "notes": ["A Bader charge is not an oxidation state: in a salt it's usually smaller, and in an alloy it also counts how the atoms share the space.", "Our own script averages the atoms' charges, and gives any maximum of the density on a bond between two like atoms of a non-metal or metalloid to those atoms.", "Electrons between the atoms, as in an electride, count as an atom's unless the density has a maximum there.", "The values leave out spin–orbit coupling."], "caution": "The crystal's structure or ground state is in some doubt; see the notes after the results.", "values": {"mean_charges_e": {"Ba": 1.75, "Hg": 1.52, "F": -0.65}, "mean_basin_volumes_Å3": {"Ba": 22.6, "Hg": 17.5, "F": 15.4}}, "structure": {"cell": {"a": 8.773}, "sites": [["Ba", "2a", 0, 0, 0], ["Hg", "8c", 0.25, 0.25, 0.25], ["F", "24h", 0, 0.2286, 0.2286]], "relaxed_in": "r²SCAN", "starting_structure": "a calculated one from the Alexandria database"}, "ground_state": {"method": "r²SCAN", "program": "our DFT code", "energy_above_hull_meV_per_atom": 36, "magnetic_order": "none"}, "notes_on_the_results": {"notes": ["The basins leave out 18% of the cell, where the density is under 0.001 electrons per bohr³.", "The remaining notes are on the crystal's structure and ground state.", "The crystal's relaxation began in space group Im-3 with 17 atoms in the primitive cell, and ended within 0.03 Å of the higher symmetry of space group Im-3m.", "The ground state's Fermi level lies about 0.4 eV below a gap of about 1.8 eV, with 2 holes between them for every 17 atoms.", "By the formula's charges, there are holes on its Hg or its anions, which r²SCAN may spread too far. So the real crystal may have moments or a gap, as most other salts with such holes do in our calculations."]}, "run_times": {"this_property": ["Our DFT code, r²SCAN single point with Bader charges (17 atoms, 9×9×9 k-mesh): 9 s on 16 vCPUs (AMD EPYC)."]}}